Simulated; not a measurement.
{"formula": "Ni15Ti4O24", "space_group": "P-3m1", "property": "magnetic ground state among collinear orders", "method": {"name": "r²SCAN+U (U = 2.4 eV on Ni and 1.4 eV on Ti)", "program": "dft", "known_error": "On oxides and halides with a U in our tests, it told rightly whether a magnet has a net moment or is an antiferromagnet in 158 of 184, missed measured ordered moments by 0.3 μB on average, and gave an order to 10 of 11 that really have none. Its competing phases and elements may have used one too. Put on one zero, their energies agreed within 0.13 meV per atom in nine of ten, but about one magnetic run in fifty ended in another state."}, "notes": ["The moments are spins alone, and a site's is that within a sphere whose radius is about 0.4 of its atom's shortest bond.", "A label such as Ni1 counts that element's sites, in the structure's order.", "In our tests on oxides of divalent Mn or Ni, the gap in r²SCAN with a U was mostly too narrow, by up to 1.8 eV."], "caution": "Some of these results are doubtful; see the notes after them.", "structure": {"cell": {"a": 5.904, "c": 14.375}, "sites": [["Ni", "1a", 0, 0, 0], ["Ni", "2d", "1/3", "2/3", 0.3324], ["Ni", "3e", 0.5, 0, 0], ["Ni", "3f", 0.5, 0, 0.5], ["Ni", "6i", 0.1648, 0.8352, 0.1665], ["Ti", "2c", 0, 0, 0.3759], ["Ti", "2d", "1/3", "2/3", 0.7117], ["O", "2c", 0, 0, 0.2483], ["O", "2d", "1/3", "2/3", 0.0831], ["O", "2d", "1/3", "2/3", 0.5832], ["O", "6i", 0.1503, 0.8497, 0.9252], ["O", "6i", 0.1703, 0.8297, 0.4174], ["O", "6i", 0.4965, 0.5035, 0.247]], "relaxed_in": "r²SCAN+U (U = 2.4 eV on Ni and 1.4 eV on Ti)", "starting_structure": "a calculated one from the Materials Project"}, "values": {"magnetic_order": "ferrimagnetic", "kind_of_order_is_decided_in_this_method": true, "net_moment_μB_per_formula_unit": 16.0, "magnetisation_T": 0.43, "site_moments_μB": {"Ni1": 0.04, "Ni2": 1.69, "Ni3": -1.66, "Ni4": 1.69, "Ni5": 1.67, "Ti1": 0.08, "Ti2": 0.07, "O1": 0.09, "O3": 0.1, "O5": 0.09, "O6": 0.09}, "list_of_orders": [{"order": "the ground state's order (spins opposed in none of the Ni5–Ni5 pairs at 2.92 Å, none of the Ni2–Ni5 pairs at 2.94 Å, none of the Ni2–Ni4 pairs at 2.95 Å, all of the Ni3–Ni5 pairs at 2.96 Å, all at 4.17 Å and all at 4.19 Å)", "energy_meV_per_magnetic_atom": -44}, {"order": "spins opposed in none of the Ni5–Ni5 pairs at 2.92 Å, all of the Ni2–Ni5 pairs at 2.94 Å, none of the Ni2–Ni4 pairs at 2.95 Å, all of the Ni3–Ni5 pairs at 2.96 Å, all at 4.17 Å and all at 4.19 Å", "energy_meV_per_magnetic_atom": -44}, {"order": "spins opposed in 2/3 of the Ni5–Ni5 pairs at 2.92 Å, 1/3 of the Ni2–Ni5 pairs at 2.94 Å, none of the Ni2–Ni4 pairs at 2.95 Å, 1/3 of the Ni3–Ni5 pairs at 2.96 Å, all at 4.17 Å and all at 4.19 Å", "energy_meV_per_magnetic_atom": -43}, {"order": "parallel spins", "energy_meV_per_magnetic_atom": 0}]}, "ground_state": {"method": "r²SCAN+U", "program": "dft", "energy_above_hull_meV_per_atom": 0}, "notes_on_the_results": {"notes": ["By their coarse meshes of k-points, the list's energies can be several meV off.", "Spins are parallel out to 2.92 Å, and opposed in all of the Ni3–Ni5 pairs at 2.94 Å and in none of the Ni2–Ni4 pairs at 2.95 Å. The pairs that O bridges at over 140° are Ni–O–Ni at 4.16 Å (169°) and 4.18 Å (180°), all opposed.", "This is the lowest state found from 83 collinear starts. The list's distances and energies, per magnetic atom, are from rougher runs with fewer k-points, on the structure relaxed from parallel spins. With the two compared states relaxed and with the full k-points, this state lies 45 meV per magnetic atom below parallel spins. The list leaves out further states, from −43 up. The atoms that count as magnetic here are 93% of the Ni."]}}